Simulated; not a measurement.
{"formula": "CaTiO3", "space_group": "Pm-3m", "property": "relaxed structure and formation energy", "method": {"name": "r²SCAN", "program": "dft", "known_error": "On oxides and halides in our tests, it missed measured formation enthalpies by 0.07 eV per atom and volumes by 1% on average. Its competing phases and elements may have used one too. Put on one zero, their energies agreed within 0.13 meV per atom in nine of ten, but about one magnetic run in fifty ended in another state."}, "notes": ["A learned potential took the relaxation's first steps, and DFT finished it. No distortion of lower symmetry was looked for, except any that an order of spins or orbitals brings, so the crystal may be unstable against one.", "The hull is built from a list of measured and predicted phases of these elements, in the same method. Most of those were relaxed by a learned potential and then loosely by DFT, which in a few left the potential's cell as it was.", "In our tests the cohesive energies of 22 transition metals missed by 0.4 eV per atom on average, and a compound carries its elements' errors in proportion.", "The formation energy is relative to fcc Ca, ω-Ti (lower in r²SCAN than its usual form) and O₂ molecules.", "The gap in r²SCAN is typically 20 to 30% too narrow, by our tests."], "values": {"formation_energy_eV_per_atom": -3.381, "energy_above_hull_meV_per_atom": 66, "cohesive_energy_eV_per_atom": 6.44, "band_gap_eV": 2.33, "gap_is_direct": false, "least_direct_gap_eV": 2.8, "density_g_per_cm3": 3.95, "volume_Å3_per_atom": 11.43, "magnetic_order": "none", "dimensions_of_bonding": 3, "is_polar": false, "nearest_neighbours_Å": {"Ti–O": 1.93, "Ca–O": 2.72}, "neighbours": {"Ca": "12 O at 2.72 Å [CaO₁₂ cuboctahedron]", "Ti": "6 O at 1.93 Å [TiO₆ octahedron]", "O": "2 Ti at 1.93 Å (180° apart) and 4 Ca at 2.72 Å"}, "shortest_distances_of_other_pairs_Å": {"Ca–Ti": 3.34, "Ca–Ca": 3.85, "Ti–Ti": 3.85}, "lowest_mixture_of_other_formulas": [{"formula": "Ca4Ti3O10", "space_group": "Pbca", "share_of_atoms": 0.567, "formation_energy_eV_per_atom": -3.415, "structure_is_from": "the Materials Project"}, {"formula": "Ca2Ti3O8", "space_group": "C2/m", "share_of_atoms": 0.433, "formation_energy_eV_per_atom": -3.415, "structure_is_from": "the Materials Project"}], "energy_above_that_mixture_meV_per_atom": 34}, "measured": ["Measured on CaTiO3 (Pnma): band gap 3.4 eV.", "Measured on CaTiO3 (orthorhombic, Pnma): band gap 3.6 eV.", "Measured on CaTiO3 (perovskite, Pnma): band gap 3.5 eV (approximate).", "Measured on CaTiO3 (perovskite, orthorhombic (Pcmn), Pnma): density 4.0439 g/cm³ (298 K, X-ray diffraction).", "Measured on CaTiO3 (Pnma): density 4.1 g/cm³ (293 K).", "Measured on CaTiO3 (Pnma): density 3.98 g/cm³ (298 K).", "Measured on CaTiO3 (orthorhombic perovskite, Pnma): formation enthalpy -1660.6 kJ/mol (298 K).", "Measured on CaTiO3 (perovskite, orthorhombic, Pnma): formation enthalpy -1661 kJ/mol (298 K).", "Measured on CaTiO3 (Pnma): formation enthalpy -1660.6 kJ/mol (298 K).", "Measured on CaTiO3 (orthorhombic perovskite, Pnma): smallest direct gap 3.5 eV (Gamma-Gamma, approximate).", "Measured on CaTiO3 (Pnma): volume 11.17 Å³/atom (298 K, diffraction).", "Measured on CaTiO3 (Pnma): volume 11.18 Å³/atom (298 K, diffraction).", "Measured on CaTiO3 (Pnma): volume 11.17 Å³/atom (diffraction)."], "structure": {"cell": {"a": 3.852}, "sites": [["Ca", "1a", 0, 0, 0], ["Ti", "1b", 0.5, 0.5, 0.5], ["O", "3c", 0, 0.5, 0.5]], "relaxed_in": "r²SCAN", "before_relaxation": {"source": "a calculated one from the Materials Project", "space_group": "Pm-3m", "cell": {"a": 3.889}, "sites": [["Ca", "1a", 0, 0, 0], ["Ti", "1b", 0.5, 0.5, 0.5], ["O", "3c", 0, 0.5, 0.5]]}}, "notes_on_the_results": {"notes": ["Through its 12 O, Ca shares faces with 6 Ca and 8 Ti, and corners with 12 Ca. Through its 6 O, Ti shares faces with 8 Ca, and corners with 6 Ti (Ti–O–Ti 180°).", "The crystal lies 66 meV per atom above another structure of this formula, a measured one (COD 1567488) in space group Pnma. That structure has a formation energy of −3.447 eV per atom and 11.1 Å³ per atom, and is listed with 20 atoms in its primitive cell. On its own mesh of k-points, that structure's gap is 2.8 eV in r²SCAN.", "No moments survive from a start with parallel spins.", "The band gap is indirect, from R to Γ. The least direct gap lies at Γ."]}, "run_times": {"relaxation_and_ground_state": ["r²SCAN single point, 2 runs (5 atoms): 3 s (256 k-points, spin-polarised) and 5 s (686 k-points) on 4 vCPUs (AMD EPYC).", "r²SCAN relaxation (5 atoms, 256 k-points, 4 steps): 3 s on 4 vCPUs (AMD EPYC).", "r²SCAN single point with band energies, 2 runs (5 atoms, 256 k-points): 2 s (bands at 4 k-points) and 5 s (bands at 44 k-points) on 4 vCPUs (AMD EPYC).", "Together these used 72 vCPU-seconds."]}}